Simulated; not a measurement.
{"formula": "CaAgBiSe3", "space_group": "P2_1/m", "property": "refractive index and optical absorption", "method": {"name": "r²SCAN with spin–orbit coupling, by independent particles, with the shift that would give HSE06's gap without the coupling, and without excitons, local fields or phonons", "program": "dft", "known_error": "In our tests it missed 15 measured gaps of compounds of Tl, Pb or Bi by 0.4 eV on average, mostly too low, and eight refractive indices were 4% too high."}, "notes": ["Each transition is smeared by 0.1 eV, which limits how well an onset is placed.", "The remaining notes are on the crystal's structure and ground state.", "r²SCAN+rVV10 puts Cu's and Ag's filled d levels too high, so such a compound's gap is typically 0.6 to 1.1 eV too narrow, and can close.", "With spin–orbit coupling a gap in r²SCAN+rVV10 is usually too narrow, so it needn't be nearer the real one than the gap without."], "values": {"refractive_index_at_long_wavelengths": 3.32, "electronic_permittivity": 11.0, "refractive_index_at_589_nm": 4.09, "refractive_index_at_589_nm_by_polarisation": {"at 27° from a": 3.9, "along b": 3.99, "at 15° from c": 4.38}, "birefringence_at_long_wavelengths": 0.24, "birefringence_at_589_nm": 0.477, "abbe_number": null, "onset_of_direct_absorption_at_1_per_μm_eV": 1.34, "onset_above_band_gap_eV": 0.35, "onset_of_direct_absorption_at_10_per_μm_eV": 1.93, "direct_absorption_at_589_nm_per_μm": 16, "efficiency_of_an_ideal_solar_cell_0.5_μm_thick_by_direct_absorption_percent": 23.1}, "structure": {"cell": {"a": 8.362, "b": 4.109, "c": 9.124, "beta": 102.5}, "sites": [["Ag", "2e", 0.0887, 0.25, 0.0831], ["Ca", "2e", 0.1868, 0.25, 0.7437], ["Bi", "2e", 0.6737, 0.25, 0.6652], ["Se", "2e", 0.0888, 0.25, 0.3798], ["Se", "2e", 0.5811, 0.25, 0.3421], ["Se", "2e", 0.7416, 0.25, 0.0039]], "relaxed_in": "r²SCAN+rVV10", "starting_structure": "a calculated one from the Alexandria database"}, "ground_state": {"method": "r²SCAN+rVV10", "program": "dft", "energy_above_hull_meV_per_atom": 80, "magnetic_order": "none"}, "notes_on_the_results": {"notes": ["Every transition is moved up by 0.36 eV, which without the coupling would make the least direct gap 1.77 eV, as in HSE06. The coupling narrows r²SCAN's least direct gap by 0.70 eV, to 0.71 eV, which the shift makes 1.07 eV. It narrows r²SCAN's band gap by 0.70 eV, and the same change turns the 1.69 eV in HSE06 into 0.99 eV.", "Some polarisation reaches 1 per μm at 1.27 eV, and at 1.43 eV all of them do, a spread of 0.16 eV. The first polarisation lies along b and the last at 31° from c, 90° apart.", "Up to 8 eV, the mean ε₂, smoothed by 0.1 eV, has peaks of 12 at 2.6 eV and 13 at 3.8 eV.", "Light of 589 nm lies above the direct gap, so the index there is the real part of a complex one, which we haven't tested and which can change fast with the wavelength. The mean index doesn't rise from 656 nm to 486, where it is 4.00 and 3.97, so it has no Abbe number.", "Sunlight (AM1.5G) offers 48.8 mA/cm² above the band gap of 0.99 eV, of which a film 500 nm thick on a mirror, with no reflection at its front, absorbs 36.2 by direct transitions. With only the radiative loss of a perfect absorber with that gap, a film's efficiency would be 23.1%.", "Without the coupling, by the same functional and shift, absorption would reach 1 per μm at 2.10 eV, which is 0.41 eV above its band gap of 1.69 eV; the spread between polarisations would be 0.23 eV; at 589 nm the absorption would be 1.1 per μm and the index 3.78; a film's efficiency would be 17.8%."]}, "run_times": {"this_property": ["r²SCAN single point, 2 runs (12 atoms): 14 s (36 k-points) and 22 s (140 k-points) on 4 vCPUs (AMD EPYC).", "r²SCAN single point with band energies (12 atoms, 36 k-points, bands at 92 k-points): 14 s on 16 vCPUs (AMD EPYC).", "r²SCAN single point with band energies (12 atoms, 36 k-points, bands at 29 k-points): 21 s on 4 vCPUs (AMD EPYC).", "HSE06 single point with band energies (12 atoms, 48 k-points, bands at 3 k-points): 37 s on 16 vCPUs (AMD EPYC).", "r²SCAN+SOC single point with band energies (12 atoms, 36 k-points, with a search for the band edges over many further k-points): 17 s on 16 vCPUs (AMD EPYC).", "r²SCAN+SOC single point with independent-particle optics (12 atoms, 120 k-points, 960-point k-mesh for the optics, 316 bands): 10 min on 16 vCPUs (AMD EPYC).", "r²SCAN single point with independent-particle optics (12 atoms, 120 k-points, 960-point k-mesh for the optics, 158 bands): 70 s on 16 vCPUs (AMD EPYC).", "r²SCAN single point with independent-particle optics (12 atoms, 60 k-points, 30-point k-mesh for the optics, 158 bands, k·p interpolation between the k-points): 88 s on 4 vCPUs (AMD EPYC).", "Together these used 3.4 vCPU-hours."]}}